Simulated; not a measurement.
{"formula": "SrGeF6", "space_group": "R-3", "property": "quasiparticle band gap", "method": {"name": "G₀W₀ from r²SCAN, without phonons or spin–orbit coupling, but for the values that name the coupling", "program": "dft", "known_error": "In our tests on 11 crystals to which it gave over 7 eV, G₀W₀ from r²SCAN missed the measured band gap by 0.45 eV on average and by up to 0.9, and was too wide in all five oxides and too narrow in three of four fluorides."}, "notes": ["For the gap with spin–orbit coupling, each band edge is moved as the coupling moves it in r²SCAN.", "Excitons absorb light below this gap: in our calculations on halides by 0.1 eV in a network with a narrow gap, as in PbI₂, and by 0.5 to 2.3 eV where the gap is wide or the complexes are separate, as in NaCl, LiF and Cs₂TiBr₆.", "The DFT code gives the quasiparticle levels, and our own scripts extrapolate them in plane waves and k-points and interpolate them onto a denser mesh of k-points.", "Coordinates of k are in the reciprocal axes of the conventional cell."], "values": {"band_gap_eV": 11.55, "gap_type": "indirect", "valence_top_at": "zone-boundary point k = (0.5, 0, 0.5)", "conduction_bottom_at": "Γ", "least_direct_gap_eV": 11.72, "least_direct_gap_at": "Γ", "numerical_error_eV": 0.13, "quasiparticle_weight_at_valence_top": 0.82, "quasiparticle_weight_at_conduction_bottom": 0.89, "gap_between_the_same_states_in_r²SCAN_eV": 7.3, "gap_between_the_same_states_with_bare_exchange_eV": 19.3, "band_gap_with_spin_orbit_eV": 11.54, "least_direct_gap_with_spin_orbit_eV": 11.71}, "structure": {"cell": {"a": 5.307, "c": 14.743}, "sites": [["Sr", "3a", 0, 0, 0], ["Ge", "3b", 0, 0, 0.5], ["F", "18f", -0.0139, 0.2689, 0.571]], "relaxed_in": "r²SCAN", "starting_structure": "a calculated one, made by putting other elements into a structure from the Materials Project or the Crystallography Open Database and relaxing it with the learned potential PET-OMat"}, "ground_state": {"method": "r²SCAN", "program": "dft", "energy_above_hull_meV_per_atom": 23, "band_gap_eV": 7.3, "magnetic_order": "none"}, "notes_on_the_results": {"notes": ["On 64 k-points, with the screening and the empty bands cut off at 100 eV, G₀W₀'s gap is an unconverged 11.03 eV. Extrapolating the mesh, from 27 and 64 points, changes that by −0.01 eV. Extrapolating the basis, by runs with harder PAW files and cutoffs of up to 260 eV on a coarser mesh, and by a remainder that is fitted to higher cutoffs in small cells, changes it by +0.52 eV. The numerical error is about ±0.13 eV, mostly from the basis.", "Leaving out phonons usually makes so wide a gap wider than the real one, but G₀W₀ itself can fall short here, and the two errors then partly cancel: against measured gaps with the phonons' narrowing removed, G₀W₀ from r²SCAN was 0.3 eV too narrow in MgO and 0.9 in LiF.", "Spin–orbit coupling changes r²SCAN's gap by under 0.02 eV.", "The remaining notes are on the crystal's structure and ground state.", "The crystal lies 23 meV per atom above another structure of this formula, one built by analogy with a form of BaGeF₆, in space group R-3m."]}, "run_times": {"this_property": ["G₀W₀@r²SCAN quasiparticle energies with their ground state, 6 runs (8 atoms): from 9 s (4 k-points, 305 bands, 100 eV screening cutoff) to 65 s (4 k-points, 1,174 bands, 260 eV screening cutoff) on 4 vCPUs (Intel Xeon), summing to 3.0 min.", "r²SCAN single point with band energies (8 atoms, 98 k-points, bands at 13 k-points): 17 s on 4 vCPUs (Intel Xeon).", "r²SCAN+SOC single point with band energies (8 atoms, 98 k-points, with a search for the band edges over many further k-points): 7 s on 16 vCPUs (AMD EPYC).", "Together these used 15 vCPU-minutes."]}}